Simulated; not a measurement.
{"formula": "ScB2", "space_group": "P6/mmm", "property": "relaxed structure and ground state", "method": {"name": "r²SCAN", "program": "dft", "in_general": "The crystal is relaxed with density functional theory in a plane-wave PAW code, using r²SCAN, a meta-GGA functional, with spin. DFT starts from a learned potential's guess (PET-MAD or PET-OMat) where that lies near the starting structure, and from the starting structure too where the guess goes far. A few collinear magnetic orders are tried wherever a moment survives, and the relaxation keeps the starting symmetry unless such an order lowers it. All this is at 0 K, for perfectly ordered crystals, without zero-point energy, spin–orbit coupling, a Hubbard U or long-range dispersion forces."}, "values": {"volume_Å3_per_atom": 10.05, "density_g_per_cm3": 3.67, "formation_energy_eV_per_atom": -0.903, "cohesive_energy_eV_per_atom": 6.37, "band_gap_eV": 0.0, "magnetic_order": "none"}, "structure": {"cell": {"a": 3.142, "c": 3.526}, "sites": [["Sc", "1a", 0, 0, 0], ["B", "2d", "1/3", "2/3", 0.5]], "relaxed_in": "r²SCAN", "starting_structure": "a measured one from the Crystallography Open Database", "before_relaxation": {"space_group": "P6/mmm", "cell": {"a": 3.15, "c": 3.52}, "sites": [["Sc", "1a", 0, 0, 0], ["B", "2d", "1/3", "2/3", 0.5]]}}, "measured": ["Measured at an unlisted temperature: a = 3.150 Å and c = 3.520 Å (Inorganic Materials (USSR) 3, 1304, 1967; COD 1510831). The relaxed volume is 0.3% smaller."], "notes_on_the_results": {"notes": ["Relaxed ScB₂: space group P6/mmm, 3 atoms in the primitive cell, 10.05 Å³ per atom, 3.67 g/cm³", "Neighbours: Sc has 12 B at 2.53 Å and 8 Sc (6 at 3.14 and 2 at 3.53 Å). B has 3 B at 1.81 Å and 6 Sc at 2.53 Å.", "Formation energy: −0.903 eV per atom, from hcp Sc (space group P6_3/mmc, ferromagnetic in r²SCAN, unlike the real metal; the moments lower it by about 40 meV per atom) and α-rhombohedral B (space group R-3m).", "Cohesive energy: 6.37 eV per atom, from free atoms. The elements' own are Sc 4.03, B 6.19. The calculated values leave out spin–orbit coupling.", "Magnetism: no moments. No lower state came from starting with parallel spins.", "Band gap (r²SCAN): none, so it is a metal. The density of states at the Fermi level, averaged over about 0.1 eV, is 0.28 per eV per atom."]}, "run_times": {"this_calculation": ["r²SCAN single point, 4 runs (3 atoms): from 2 s (1,210 k-points, light settings) to 5 s (1,210 k-points, spin-polarised, light settings) on 4 vCPUs, summing to 13 s.", "r²SCAN relaxation, 2 runs (3 atoms, 5 steps): 9 s (1,584 k-points) and 18 s (8,379 k-points) on 4 vCPUs.", "r²SCAN single point with band energies (3 atoms, 1,617 k-points, bands at 500 k-points): 3 s on 4 vCPUs (AMD EPYC).", "Together these used 2.9 vCPU-minutes."]}}